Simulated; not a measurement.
{"formula": "NiPtF6", "space_group": "Fm-3m", "property": "band gap", "method": {"name": "HSE06, without phonons or spin–orbit coupling, but for the values that name the coupling", "program": "dft", "known_error": "In our tests on 44 magnetic insulators of 3d metals, HSE06 missed the measured gap, mostly an edge of absorption, by 0.7 eV on average, and was usually too wide."}, "notes": ["Whether the gap is direct is judged in the zone of the magnetic cell, which is twice as large as the crystal's primitive cell and folds its bands.", "Excitations within a partly filled d shell can absorb light far below this gap.", "That is with the moments along c, and is only an estimate, since a magnet's band edges may be other states in the two methods.", "The remaining notes are on the crystal's structure and ground state.", "r²SCAN+U can choose the wrong magnetic order, or give one to a crystal that really has none."], "caution": "The crystal's structure or ground state is in some doubt; see the notes after the results.", "structure": {"cell": {"a": 7.844}, "sites": [["Ni", "4a", 0, 0, 0], ["Pt", "4b", 0.5, 0.5, 0.5], ["F", "24e", 0.2531, 0, 0]], "relaxed_in": "r²SCAN+U (U = 2.4 eV on Ni)", "starting_structure": "a calculated one from the Alexandria database"}, "values": {"band_gap_eV": 3.82, "gap_type": "direct", "least_direct_gap_eV": 3.82, "band_gap_with_spin_orbit_eV": 3.59, "sizes_of_the_largest_moments_within_atomic_spheres_μB": {"Ni": 1.76}}, "ground_state": {"method": "r²SCAN+U", "program": "dft", "energy_above_hull_meV_per_atom": 91, "band_gap_eV": 2.21, "band_gap_with_spin_orbit_eV": 1.98, "magnetic_order": "antiferromagnetic"}, "notes_on_the_results": {"notes": ["The gap with spin–orbit coupling is HSE06's, less the 0.23 eV that the coupling takes from the gap in r²SCAN+U on this structure.", "The remaining notes are on the crystal's structure and ground state.", "The crystal lies 91 meV per atom above another structure of this formula, a measured one (COD 1536617) in space group R-3."]}, "run_times": {"this_property": ["HSE06 single point with band energies (16 atoms, 32 k-points, bands at 1 k-point, spin-polarised): 39 s on 16 vCPUs (Intel Xeon)."]}}